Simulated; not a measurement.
{"formula": "BiScO3", "space_group": "R3c", "property": "large polarons", "method": {"name": "r²SCAN, by Fröhlich's model and Feynman's solution of it, from the band masses, the Born charges and the vibrations at Γ", "program": "dft", "known_error": "In our tests on six simple semiconductors and halides, the electrons' coupling lay within 20% of the value that follows from measurements in five (listed by Devreese, arXiv:cond-mat/0004497) and was half of it in CuCl (whose measured phonon we took from memory), and holes, edges of d or f bands and compounds of Pb, Bi or Po weren't tested."}, "notes": ["Spin–orbit coupling is left out. Where an edge is made of the levels of Bi, other than s levels, it can change that carrier's mass severalfold, and the other values change with the mass.", "Masses are in electron masses, at the polar phonons' energy from each band edge, and α is the Fröhlich coupling. The model leaves out short-range forces, which can trap a carrier whatever its α.", "Here k is in the reciprocal vectors of the cell that is given.", "The remaining notes are on the crystal's structure and ground state.", "With spin–orbit coupling a gap in r²SCAN is usually too narrow, so it needn't be nearer the real one than the gap without."], "values": {"electron_frohlich_coupling": 1.94, "electron_polaron_binding_meV": 123, "electron_polaron_mass_m_e": 0.99, "hole_frohlich_coupling": null, "hole_polaron_binding_meV": null, "hole_polaron_mass_m_e": null, "mean_longitudinal_polar_phonon_meV": 62}, "structure": {"cell": {"a": 5.756, "c": 14.423}, "sites": [["Bi", "6a", 0, 0, 0], ["Sc", "6a", 0, 0, 0.2148], ["O", "18b", 0.1013, 0.359, 0.2772]], "relaxed_in": "r²SCAN", "starting_structure": "a calculated one from the Materials Project"}, "ground_state": {"method": "r²SCAN", "program": "dft", "energy_above_hull_meV_per_atom": 27, "magnetic_order": "none"}, "notes_on_the_results": {"notes": ["ε∞ is 5.43 and ε₀ is 35.2, and 1/ε∞ − 1/ε₀, as a mean over directions, is 0.155. The longitudinal polar modes that screen most lie between 24 and 78 meV. One mean stands for them only roughly.", "Electrons, at the zone-boundary point k = (0, 0.5, 1): the conductivity mass is 0.67, and α uses ⟨√m⟩² = 0.68. Summed over the polar modes, α is 1.94, and with a mean phonon of 62 meV the length √(ħ/2mω) is 9.5 Å. The polaron is bound by 123 meV, and its mass is 0.99.", "Holes, at a point near k = (0, 0.23, 1.36): the conductivity mass is 4.8, and α uses ⟨√m⟩² = 4.8. Summed over the polar modes, α is 5.16, and with a mean phonon of 62 meV the length √(ħ/2mω) is 3.6 Å. The polaron is bound by 345 meV, and its mass is 23. With the band's anisotropy, the coupling adds to the polaron's mass, to first order, as α = 5.73 would in a round band. By direction and band, the masses run from about 1.8 to 14 or more, so one mass stands for them only roughly. The polaron's mass is unsure, since at so strong a coupling it rises steeply with any error in α, and the carrier may trap itself. None of these numbers for the holes counts as a value, since in some directions their band turns back short of the energy at which its mass is fitted, so that the fitted masses jump from one direction to the next, and since in r²SCAN another valley at a point near k = (0.17, 0.17, 0.05), or a flat stretch of the band, lies within 0.05 eV of their edge, and the model leaves that out.", "Each band within 0.12 eV of an edge is calculated out to 0.4 Å⁻¹ from it, and interpolated smoothly between the calculated directions. The conductivity mass is from the carriers' mean squared speed in those bands, by Boltzmann's weights. Their kT is set to two fifths of the phonons' energy, so that a parabolic band's current would be carried at that energy.", "For the coupling and the range of masses, a band is taken as a parabola in each direction, which understates α and the polaron's mass where it flattens further out. Where it doesn't reach the phonons' energy, the parabola is fitted where it comes nearest to that, and is rough. In the coupling, a split-off band counts by its Boltzmann factor at 300 K, or is left out if it's over 0.04 eV away and flat in some direction. A polaron's mass is the conductivity mass times the factor that Feynman's whole solution gives for the ellipsoid that best fits its band.", "The remaining notes are on the crystal's structure and ground state.", "Without spin–orbit coupling, a wide gap in r²SCAN of an oxide of Bi is typically within about 10% of the measured edge of absorption."]}, "run_times": {"this_property": ["r²SCAN DFPT Γ-point phonons, permittivity and Born charges with their ground state (10 atoms, 4×4×4 k-mesh, further k-points of its own for the field's response): 18 s on 16 vCPUs (AMD EPYC).", "r²SCAN single point with band energies, 4 runs (10 atoms, 4×4×4 k-mesh): from 6 s (bands at 1 k-point) to 20 s (bands at 98 k-points) on 4 vCPUs (AMD EPYC), summing to 41 s.", "r²SCAN single point with band energies (10 atoms, 4×4×4 k-mesh, bands at 197 k-points): 9 s on 16 vCPUs (AMD EPYC).", "Together these used 9.9 vCPU-minutes."]}}